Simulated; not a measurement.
{"formula": "La2TiCuAs2O2", "space_group": "P-4m2", "property": "electric field gradients and quadrupole couplings", "method": {"name": "r²SCAN", "program": "dft", "known_error": "In our tests on 74 crystals, none a known magnet or with a U, 83 quadrupole couplings lay typically 10% from the measured ones, but small ones can be far off, and in four salts with nearly degenerate d orbitals Fe's Mössbauer splittings were mostly 1.6 to 3 times too large."}, "notes": ["The gradients are for atoms at rest. Vzz is the tensor's principal value of largest size. A coupling is the size of eQVzz/h, for the isotope's tabulated quadrupole moment Q (Stone, IAEA, INDC(NDS)-0833, 2021). A site's number counts its element's sites in the structure's order.", "The gradients are those of the magnetic state, whose order, uneven filling of the orbitals or slight distortion can give a site a gradient or an asymmetry that the structure's symmetry forbids. Where it makes a site's atoms differ, the largest is given. An NQR line leaves out the hyperfine field of that order, which would split it."], "caution": "The crystal's structure or ground state is in some doubt; see the notes after the results.", "values": {"sites": {"La": {"Vzz_1e21_V_per_m2": 5.5, "asymmetry": 0.48, "isotope": "139La", "quadrupole_coupling_size_MHz": 27.4, "highest_NQR_line_MHz": 5.73}, "Ti": {"Vzz_1e21_V_per_m2": -0.11, "asymmetry": 0.33, "isotope": "49Ti", "quadrupole_coupling_size_MHz": 0.664, "highest_NQR_line_MHz": 0.141}, "Cu": {"Vzz_1e21_V_per_m2": 1.5, "asymmetry": 0.03, "Vzz_axis": "along c", "isotope": "63Cu", "quadrupole_coupling_size_MHz": 7.96, "highest_NQR_line_MHz": 3.98}, "As": {"Vzz_1e21_V_per_m2": 11.7, "asymmetry": 0.44, "isotope": "75As", "quadrupole_coupling_size_MHz": 88.2, "highest_NQR_line_MHz": 45.5}, "O1": {"Vzz_1e21_V_per_m2": 1.01, "asymmetry": 0.02, "isotope": "17O", "quadrupole_coupling_size_MHz": 0.625, "highest_NQR_line_MHz": 0.188}, "O2": {"Vzz_1e21_V_per_m2": 0.71, "asymmetry": 0.03, "isotope": "17O", "quadrupole_coupling_size_MHz": 0.438, "highest_NQR_line_MHz": 0.131}}}, "structure": {"cell": {"a": 4.083, "c": 9.092}, "sites": [["La", "2g", 0, 0.5, 0.3664], ["Ti", "1a", 0, 0, 0], ["Cu", "1b", 0.5, 0.5, 0], ["As", "2g", 0, 0.5, 0.8398], ["O", "1c", 0.5, 0.5, 0.5], ["O", "1d", 0, 0, 0.5]], "relaxed_in": "r²SCAN", "starting_structure": "a calculated one from the Open Quantum Materials Database"}, "ground_state": {"method": "r²SCAN", "program": "dft", "energy_above_hull_meV_per_atom": 21, "magnetic_order": "antiferromagnetic"}, "notes_on_the_results": {"notes": ["By Löwdin's projections, Cu's d orbitals hold 9.73 electrons, and dxy + dx²−y² − (dxz + dyz)/2 − dz² is −0.03, with z along the axis of Vzz. These counts move charge from anions to cations, so they compare only between sites with like neighbours, and to about 0.03 electron. A positive imbalance makes Vzz more positive, but uneven p orbitals, which aren't counted, often outweigh it.", "At La, Ti, As, O1 and O2, a coarser mesh of k-points may change the gradient by up to a quarter, or by 0.04 × 10²¹ V/m² where it is small.", "The remaining notes are on the crystal's structure and ground state.", "DFT often gives a metal weak moments that the real one lacks, so this one's may not be real."]}, "run_times": {"this_property": ["r²SCAN single point with electric field gradients, 2 runs (16 atoms, spin-polarised): 59 s (288 k-points) and 1.8 min (640 k-points) on 16 vCPUs (AMD EPYC).", "r²SCAN single point (16 atoms, 288 k-points, spin-polarised): 74 s on 16 vCPUs (AMD EPYC).", "Together these used 65 vCPU-minutes."]}}